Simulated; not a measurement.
{"material": "amorphous SiO₂/largely crystalline HfO₂ with an oxide layer of 50% B and 50% Y", "family": "dipole layers between amorphous silica and largely crystalline hafnia", "design": {"dopant": "B", "codopant": "Y", "share": 50}, "added_cations_1e14_per_cm2": {"B": 3.63, "Y": 3.63}, "method": "Learned potentials made this structure. NEP89 quenched the two films, and PET-MAD relaxed them, and then, with every mass set to 25 u, melted the middle of the stack at 5000 K, held it at 3200 K for 4.5 ps, cooled it to 1400 K in 9 ps and then to 100 K, and relaxed it. r²SCAN at 500 eV (PAW, Γ point, dipole correction) then relaxed it for up to 12 steps, towards 0.12 eV/Å. Atoms tagged 0 stayed where the potentials put them, and those tagged 2 moved as one body. The undoped stacks' and crystalline oxides' values were calculated beforehand in the DFT code, with the same PAW files. A threshold shift is the vacuum step of a blank, which is the same stack with a layer of HfO₂, less this stack's.", "check_against_measurements": "This method missed its check: for six elements, differences between mean shifts were 0.32 V off, where 0.25 was allowed and predicting no change gives 0.44. That supports a large change's direction, and not its size. The other quantities are unchecked. No measured shift was compared for B. Measured with Y alone, in other stacks: −0.14 V for 0.1 nm of its oxide, and −0.22 V for 0.7 nm (Zheng et al., IEEE Transactions on Electron Devices, 2022).", "limits": "There is no silicon channel, gate metal or fixed charge, and the layer was put at the interface by hand. The potentials have no explicit long-range electrostatics. PET-MAD's energies favour large dipoles more than r²SCAN's do, so it probably exaggerates differences between layers. The slab's free faces can set its gap. The melt's height is fixed by an assumed volume for each oxide, which the added thickness mostly repeats.", "note": "This is one small glass. Its step scatters from glass to glass by 0.6 to 1.2 V, depending on the layer, so only the mean of many is a prediction. A state's shares are as the DFT code divides it among the atoms, and another division would give other shares.", "zero_of_the_shifts": "The blank only adds HfO₂ to HfO₂, which should shift nothing, yet its vacuum step lies 0.26 ± 0.05 V from that of the stack with no layer, for an unknown cause. So the zero of these shifts is unsure by about that much, and those from the blank were mostly more negative than the measured ones. This layer's mean shift is negative from the blank and positive from the stack with no layer, so the calculation doesn't show which way it moves a threshold.", "threshold_shift_of_all_cells_V": {"mean": -0.194, "standard_error": 0.08, "cells": 128, "mean_from_the_stack_with_no_layer": 0.071}, "r2SCAN": {"vacuum_step_hafnia_less_silica_eV": -1.059, "slab_gap_eV": 3.638, "highest_filled_state_shares": {"O": 0.93, "Si": 0.0, "Hf": 0.06, "Y": 0.0, "B": 0.0}, "lowest_empty_state_shares": {"O": 0.44, "Si": 0.0, "Hf": 0.55, "Y": 0.0, "B": 0.01}, "threshold_shift_V": -0.616, "largest_force_left_eV_per_angstrom": 2.115, "dopants": {"B": {"effective_coordination_number": 3.2, "oxygen_bond_angstrom": 1.398, "share_of_its_oxygens_on_Si": 0.23, "share_of_its_oxygens_on_Hf": 0.77}, "Y": {"effective_coordination_number": 5.48, "oxygen_bond_angstrom": 2.282, "share_of_its_oxygens_on_Si": 0.42, "share_of_its_oxygens_on_Hf": 0.74}}, "Si_O_Si_bridges": 43, "oxygens_on_one_Si": 10, "O_O_bonds": 0}, "structure_from_the_learned_potentials": {"cell_angstrom": [10.5, 10.5, 29.0], "elements": "O O O Si O O O Si Si Si O O O O Si O O O O O O O O O O Si Si O O O Si Si O Si O O Si O O O Si Si Si O Si O O Si O O O O O O O O Si O Si O O Si Si O Si O Si Si O Si O O O Hf O O Hf O O Hf O O O Hf O O Hf Hf Hf O O Hf Hf O O O Hf Hf O O O O O O O Hf O Hf Hf Hf O O O O O O O Hf O O Hf O O Hf O Hf O O O Hf Hf O Hf O O O O O O O O Hf Hf O O O O O O Y B O B O O O Y O B Y O O B Y", "tags": "10011101101011011000001010011010111000100000101001110010001011000011011122122111111212222111221121222212211112121222111122112111111121211222212111111111111111111111", "positions_angstrom": [[9.088, 1.707, 13.606], [8.244, 7.063, 5.157], [1.873, 1.411, 6.977], [2.884, 3.681, 12.05], [1.672, 8.282, 16.746], [2.326, 6.13, 10.105], [1.326, 9.439, 7.246], [6.95, 6.176, 10.97], [9.46, 2.586, 9.52], [7.905, 9.722, 8.453], [5.87, 1.187, 11.165], [9.821, 8.393, 6.436], [6.966, 9.855, 12.517], [9.839, 4.109, 13.084], [4.308, 3.884, 6.366], [2.378, 0.033, 11.964], [5.794, 3.402, 9.976], [9.495, 9.501, 8.782], [7.973, 9.884, 5.242], [5.726, 4.216, 5.642], [7.394, 2.097, 5.51], [3.8, 10.243, 7.471], [1.036, 0.415, 14.197], [7.485, 3.846, 7.559], [7.439, 5.832, 9.439], [7.238, 3.66, 5.946], [0.405, 1.994, 6.726], [1.794, 2.57, 12.495], [0.388, 6.619, 11.898], [1.698, 5.361, 7.713], [7.214, 8.251, 12.831], [2.68, 9.256, 8.093], [3.231, 3.68, 10.493], [3.088, 9.336, 11.166], [10.056, 2.299, 11.024], [7.784, 0.582, 7.572], [1.443, 4.853, 6.182], [3.001, 4.612, 5.671], [7.639, 3.007, 11.997], [8.394, 4.509, 5.168], [8.338, 4.94, 8.417], [3.43, 1.327, 7.366], [1.965, 6.646, 8.652], [0.536, 7.417, 8.709], [6.158, 10.092, 11.106], [4.382, 4.26, 7.97], [9.392, 4.196, 9.392], [0.031, 8.687, 7.838], [7.431, 8.528, 7.414], [2.46, 9.51, 9.683], [4.692, 9.406, 11.13], [6.076, 7.612, 13.761], [0.649, 3.451, 6.089], [0.347, 5.81, 5.379], [6.945, 9.835, 9.717], [4.195, 2.248, 6.279], [9.213, 5.822, 5.694], [9.158, 5.789, 7.321], [6.815, 2.407, 10.717], [9.852, 1.128, 5.846], [2.6, 5.261, 12.507], [2.04, 1.072, 13.13], [8.248, 0.815, 6.018], [3.086, 7.684, 8.033], [8.273, 8.459, 5.999], [10.147, 2.132, 8.121], [1.942, 6.527, 11.607], [4.32, 3.355, 9.326], [3.798, 1.894, 8.838], [9.264, 2.779, 12.396], [2.722, 7.918, 11.912], [5.444, 5.758, 11.314], [9.289, 1.03, 21.567], [5.366, 9.867, 22.268], [5.062, 7.456, 16.564], [4.092, 2.724, 23.465], [5.565, 6.188, 21.955], [10.144, 10.258, 16.586], [9.588, 7.887, 20.96], [3.326, 5.412, 19.594], [2.853, 3.61, 18.775], [7.059, 7.351, 17.979], [7.436, 0.412, 15.411], [2.985, 7.75, 23.211], [1.806, 4.443, 16.18], [1.197, 4.4, 21.772], [5.459, 2.654, 21.925], [7.919, 0.988, 23.103], [0.528, 6.397, 21.755], [8.427, 9.887, 19.054], [4.979, 4.733, 17.704], [9.017, 3.715, 19.336], [2.745, 4.403, 23.074], [3.546, 9.705, 23.66], [9.094, 3.927, 21.298], [7.365, 6.819, 20.937], [0.127, 2.599, 22.032], [4.612, 2.786, 17.908], [6.165, 8.136, 22.756], [7.014, 5.975, 23.452], [3.952, 4.308, 21.429], [6.48, 4.373, 21.548], [3.409, 1.317, 13.99], [8.879, 9.509, 23.065], [1.291, 8.345, 22.302], [9.575, 6.092, 13.25], [0.232, 6.567, 14.82], [6.759, 0.626, 19.328], [6.332, 5.684, 16.675], [8.14, 7.609, 22.626], [1.162, 1.589, 17.452], [9.288, 2.658, 23.584], [4.167, 9.369, 15.464], [1.614, 2.733, 23.637], [1.716, 6.159, 23.516], [1.269, 0.742, 22.096], [5.771, 10.164, 17.841], [8.044, 8.02, 19.506], [8.246, 4.936, 15.67], [3.797, 1.338, 16.767], [10.377, 9.838, 21.503], [4.019, 7.778, 21.553], [0.44, 10.039, 19.642], [1.078, 3.546, 17.789], [6.303, 0.045, 23.843], [1.839, 6.352, 15.819], [8.232, 1.861, 18.841], [0.108, 2.467, 19.636], [6.248, 9.151, 20.144], [5.133, 8.228, 18.587], [10.019, 0.7, 18.389], [4.988, 6.523, 19.687], [8.051, 4.301, 22.95], [9.511, 3.336, 16.966], [6.582, 0.926, 21.538], [3.221, 8.78, 18.476], [7.834, 4.747, 17.928], [6.813, 2.74, 23.433], [9.444, 6.034, 22.962], [3.969, 0.928, 21.589], [4.17, 6.016, 23.474], [5.529, 0.465, 15.939], [2.845, 1.124, 23.236], [5.462, 2.224, 19.624], [1.906, 6.425, 20.347], [5.836, 4.792, 14.988], [8.693, 8.129, 13.536], [5.604, 1.856, 14.217], [6.218, 2.307, 16.771], [7.443, 2.794, 14.891], [4.28, 8.012, 15.544], [7.91, 5.691, 12.198], [8.652, 4.383, 16.839], [7.111, 7.792, 11.248], [7.963, 1.974, 9.665], [2.622, 6.516, 17.853], [1.993, 0.024, 16.224], [4.224, 3.357, 12.966], [4.426, 2.194, 13.709], [4.912, 5.851, 13.363], [3.488, 7.088, 14.831], [10.466, 4.942, 18.791], [2.452, 7.893, 17.804], [9.292, 10.217, 14.6]]}, "structure_after_r2SCAN": {"cell_angstrom": [10.5, 10.5, 29.0], "elements": "O O O Si O O O Si Si Si O O O O Si O O O O O O O O O O Si Si O O O Si Si O Si O O Si O O O Si Si Si O Si O O Si O O O O O O O O Si O Si O O Si Si O Si O Si Si O Si O O O Hf O O Hf O O Hf O O O Hf O O Hf Hf Hf O O Hf Hf O O O Hf Hf O O O O O O O Hf O Hf Hf Hf O O O O O O O Hf O O Hf O O Hf O Hf O O O Hf Hf O Hf O O O O O O O O Hf Hf O O O O O O Y B O B O O O Y O B Y O O B Y", "tags": "10011101101011011000001010011010111000100000101001110010001011000011011122122111111212222111221121222212211112121222111122112111111121211222212111111111111111111111", "positions_angstrom": [[9.442, 1.493, 13.362], [8.244, 7.063, 5.157], [1.873, 1.411, 6.977], [3.16, 3.794, 12.108], [2.33, 8.21, 16.39], [2.406, 6.175, 10.104], [1.326, 9.439, 7.246], [7.116, 6.213, 10.965], [9.531, 2.592, 9.527], [7.905, 9.722, 8.453], [5.903, 1.13, 11.171], [9.821, 8.393, 6.436], [6.95, 9.833, 12.559], [9.685, 3.973, 13.293], [4.308, 3.884, 6.366], [2.581, 0.209, 11.783], [5.931, 3.298, 9.891], [9.495, 9.501, 8.782], [7.973, 9.884, 5.242], [5.726, 4.216, 5.642], [7.394, 2.097, 5.51], [3.8, 10.243, 7.471], [1.467, 0.399, 14.108], [7.485, 3.846, 7.559], [7.538, 5.923, 9.428], [7.238, 3.66, 5.946], [0.405, 1.994, 6.726], [2.077, 2.694, 12.585], [0.436, 6.268, 11.839], [1.698, 5.361, 7.713], [7.388, 8.294, 12.875], [2.68, 9.256, 8.093], [3.444, 3.721, 10.546], [3.106, 9.342, 11.13], [10.248, 2.429, 10.986], [7.784, 0.582, 7.572], [1.443, 4.853, 6.182], [3.001, 4.612, 5.671], [7.762, 2.925, 11.942], [8.394, 4.509, 5.168], [8.338, 4.94, 8.417], [3.43, 1.327, 7.366], [1.965, 6.646, 8.652], [0.536, 7.417, 8.709], [6.161, 10.021, 11.117], [4.382, 4.26, 7.97], [9.358, 4.188, 9.399], [0.031, 8.687, 7.838], [7.431, 8.528, 7.414], [2.46, 9.519, 9.665], [4.718, 9.283, 11.117], [6.353, 7.632, 13.953], [0.649, 3.451, 6.089], [0.347, 5.81, 5.379], [6.958, 9.793, 9.728], [4.195, 2.248, 6.279], [9.213, 5.822, 5.694], [9.158, 5.789, 7.321], [6.912, 2.298, 10.698], [9.852, 1.128, 5.846], [2.863, 5.351, 12.526], [2.379, 1.16, 13.05], [8.248, 0.815, 6.018], [3.086, 7.684, 8.033], [8.273, 8.459, 5.999], [10.147, 2.132, 8.121], [2.001, 6.502, 11.63], [4.416, 3.327, 9.311], [3.798, 1.894, 8.838], [9.383, 2.727, 12.343], [2.528, 8.021, 11.91], [5.62, 5.724, 11.26], [10.175, 1.056, 21.144], [6.251, 9.892, 21.845], [5.82, 7.434, 16.268], [4.978, 2.75, 23.042], [6.45, 6.213, 21.532], [10.737, 10.116, 16.411], [10.46, 7.927, 20.536], [4.135, 5.347, 19.115], [3.435, 3.604, 18.292], [7.85, 7.441, 17.663], [8.006, 0.285, 15.201], [3.871, 7.776, 22.788], [2.413, 4.488, 15.564], [2.083, 4.426, 21.349], [6.344, 2.68, 21.502], [8.805, 1.013, 22.68], [1.413, 6.422, 21.332], [9.209, 10.04, 18.894], [5.652, 4.632, 17.422], [9.751, 3.782, 18.94], [3.631, 4.429, 22.651], [4.432, 9.73, 23.237], [9.992, 3.979, 20.88], [8.234, 6.86, 20.51], [1.012, 2.624, 21.609], [5.236, 2.699, 17.653], [7.05, 8.161, 22.334], [7.899, 6.0, 23.029], [4.837, 4.333, 21.006], [7.365, 4.398, 21.125], [3.833, 1.264, 13.827], [9.765, 9.534, 22.642], [2.176, 8.371, 21.879], [9.74, 6.062, 13.428], [0.892, 6.817, 14.341], [7.484, 0.718, 18.851], [7.059, 5.772, 16.543], [9.026, 7.635, 22.203], [1.688, 1.658, 16.855], [10.174, 2.683, 23.162], [4.918, 9.252, 15.011], [2.5, 2.759, 23.214], [2.601, 6.184, 23.093], [2.155, 0.767, 21.674], [6.462, 10.059, 17.516], [8.856, 8.13, 19.133], [9.168, 5.764, 15.556], [4.405, 1.2, 16.554], [11.262, 9.863, 21.08], [4.904, 7.803, 21.13], [1.331, 10.114, 19.225], [1.726, 3.608, 17.181], [7.188, 0.07, 23.42], [2.522, 6.433, 15.305], [8.99, 1.955, 18.422], [0.867, 2.58, 19.12], [7.019, 9.204, 19.783], [5.845, 8.242, 18.3], [10.756, 0.749, 18.086], [5.833, 6.444, 19.262], [8.937, 4.326, 22.527], [10.056, 3.541, 16.227], [7.468, 0.952, 21.115], [3.922, 8.692, 18.08], [8.541, 4.774, 17.538], [7.698, 2.765, 23.01], [10.329, 6.059, 22.539], [4.854, 0.954, 21.166], [5.056, 6.041, 23.051], [6.073, 0.312, 15.644], [3.73, 1.149, 22.813], [6.187, 2.259, 19.344], [2.756, 6.43, 19.886], [6.904, 4.625, 14.924], [8.899, 8.123, 13.463], [6.022, 1.949, 14.222], [6.905, 2.028, 16.77], [8.161, 2.599, 14.979], [5.325, 7.876, 14.939], [7.987, 5.746, 12.292], [9.426, 4.759, 16.415], [7.208, 7.821, 11.311], [8.105, 1.838, 9.707], [3.398, 6.412, 17.364], [2.647, -0.082, 15.978], [4.539, 3.415, 12.995], [4.839, 2.202, 13.682], [5.638, 5.458, 13.354], [4.274, 6.912, 14.485], [11.089, 5.002, 18.134], [3.196, 7.781, 17.384], [9.867, 10.052, 14.447]]}, "run_times": ["melt and quench of 2 cells with the learned potential PET-MAD, 64 runs (164 atoms): 2,114 to 5,485 s each on 4 vCPUs (AMD EPYC, Intel Xeon).", "r²SCAN relaxation, 128 runs (164 atoms): 118 to 1,173 s each on 16 vCPUs (AMD EPYC, Intel Xeon).", "HSE06 single point, 4 runs (164 atoms): 602 to 1,145 s each on 16 vCPUs (Intel Xeon)."]}